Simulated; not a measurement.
{"formula": "Mn5Si3", "space_group": "P6_3/mcm", "property": "relaxed structure and ground state", "method": {"name": "B3LYP", "program": "dft", "in_general": "The crystal is relaxed with density functional theory in a plane-wave PAW code, using B3LYP, a hybrid functional that was fitted to molecules, with a fifth of exact exchange, with spin. DFT starts from a learned potential's guess (PET-MAD or PET-OMat) where that lies near the starting structure, and from the starting structure too where the guess goes far. A few collinear magnetic orders are tried wherever a moment survives, and the relaxation keeps the starting symmetry unless such an order lowers it. All this is at 0 K, for perfectly ordered crystals, without zero-point energy, spin–orbit coupling, a Hubbard U or long-range dispersion forces. Here r²SCAN relaxes each crystal first and searches its magnetic orders. B3LYP then relaxes it again on a coarser k-mesh, and its energy is corrected to the usual mesh by the change that r²SCAN shows between the two. In HSE06, where we tested it, that leaves an error of about 2 meV per atom in an insulator, and up to 20 in a metal. Where both functionals give a crystal no moments and a gap of over 0.15 eV, and r²SCAN shows that the coarser mesh displaces its structure, that is corrected in the same way.", "caveats": ["In a magnetic alloy or element, B3LYP has several states of the d orbitals, and one of lower symmetry may lie below this one. In our tests in HSE06 one did in four of eight such metals, by 0.04 to 0.21 eV per atom. Opposed spins can themselves lower the symmetry and reach such a state, so the difference between the two orders may be off by as much."]}, "notes": ["In a magnetic alloy or element, B3LYP has several states of the d orbitals, and one of lower symmetry may lie below this one. In our tests in HSE06 one did in four of eight such metals, by 0.04 to 0.21 eV per atom. Opposed spins can themselves lower the symmetry and reach such a state, so the difference between the two orders may be off by as much.", "B3LYP began from r²SCAN's result, and ran on a coarser k-mesh. Its energy is corrected to the usual mesh by the change that r²SCAN shows between the two, which in a metal leaves it uncertain by 5 to 20 meV per atom."], "structure": {"cell": {"a": 7.115, "c": 4.97}, "sites": [["Mn", "4d", "1/3", "2/3", 0], ["Mn", "6g", 0.2438, 0, 0.25], ["Si", "6g", 0.6038, 0, 0.25]], "relaxed_in": "B3LYP", "starting_structure": "a measured one from the Crystallography Open Database", "before_relaxation": {"space_group": "P6_3/mcm", "cell": {"a": 6.91, "c": 4.814}, "sites": [["Mn", "4d", "1/3", "2/3", 0], ["Mn", "6g", 0.2358, 0, 0.25], ["Si", "6g", 0.5992, 0, 0.25]]}}, "values": {"volume_Å3_per_atom": 13.62, "density_g_per_cm3": 5.47, "formation_energy_eV_per_atom": -0.062, "band_gap_eV": 0.0, "magnetic_order": "ferromagnetic", "net_spin_moment_μB_per_formula_unit": 15.41, "largest_atomic_spin_moment_μB": 3.5}, "measured": ["Measured at an unlisted temperature: a = 6.910 Å and c = 4.814 Å (Acta Chemica Scandinavica, 1960; COD 9016260). The relaxed volume is 9.5% larger. In the measured cell, the relaxed fractional coordinates put every atom within 0.06 Å of its measured place."], "notes_on_the_results": {"notes": ["Relaxed Mn₅Si₃: space group P6_3/mcm, 16 atoms in the primitive cell, 13.62 Å³ per atom, 5.47 g/cm³", "Neighbours: Mn1 has 8 Mn (2 at 2.49 and 6 at 3.01 Å) and 6 Si at 2.51 Å. Mn2 has 5 Si (2 at 2.46, 1 at 2.56 and 2 at 2.71 Å) and 10 Mn (2 at 3.00, 4 at 3.01 and 4 at 3.03 Å). Si has 9 Mn at 2.46 to 2.71 Å and 2 Si at 2.89 Å.", "Formation energy: −0.062 eV per atom, from antiferromagnetic δ-Mn (space group Im-3m, not its usual form) and Si (space group Fd-3m).", "Magnetism: ferromagnetic, with a net moment of 15.41 μB per formula unit (μ₀M = 1.648 T). The moments within atomic spheres, whose radii are about 0.4 of each atom's shortest bond and so grow with it, are Mn1 2.87, Mn2 3.50, Si −0.24 μB. r²SCAN searched the magnetic orders from 15 collinear starts, and its best with opposed spins was then relaxed in B3LYP too. In B3LYP that lies 36 meV per Mn above parallel spins, give or take 32 on these k-meshes. In r²SCAN itself, the best order with opposed spins lies 88 meV per Mn above parallel spins.", "r²SCAN had relaxed the crystal to 12.65 Å³ per atom.", "Band gap (B3LYP): none, so it is a metal."]}, "run_times": {"this_calculation": ["r²SCAN single point, 9 runs (16 atoms, spin-polarised): from 8 s (80 k-points) to 66 s (200 k-points, light settings) on 4 vCPUs, summing to 5.4 min.", "r²SCAN single point, 13 runs (spin-polarised): from 5 s (16 atoms, 200 k-points, light settings) to 89 s (32 atoms, 210 k-points) on 16 vCPUs, summing to 5.2 min.", "r²SCAN relaxation, 3 runs (spin-polarised): from 11 s (16 atoms, 288 k-points, 6 steps) to 48 s (32 atoms, 96 k-points, 7 steps) on 16 vCPUs (AMD EPYC), summing to 73 s.", "r²SCAN single point, 2 runs (16 atoms, 200 k-points, spin-polarised, light settings): 83 s to 3.7 min each on 16 vCPUs (Intel Xeon).", "r²SCAN single point, with its SCF unconverged (16 atoms, 200 k-points, spin-polarised, light settings): 5.4 min on 4 vCPUs (AMD EPYC).", "B3LYP single point, 2 runs (16 atoms, 4×4×4 k-mesh, spin-polarised): 2.9 to 3.9 min each on 16 vCPUs (AMD EPYC).", "B3LYP single point, 2 runs (32 atoms, 32 k-points, spin-polarised): 30 to 51 min each on 32 vCPUs.", "B3LYP relaxation (16 atoms, 4×4×4 k-mesh, spin-polarised, 7 steps): 8.8 min on 16 vCPUs (AMD EPYC).", "B3LYP relaxation, 2 runs (32 atoms, spin-polarised): 54 min (18 k-points, 8 steps) and 2.9 h (32 k-points, 12 steps) on 32 vCPUs (AMD EPYC).", "Together these used 174 vCPU-hours."]}}